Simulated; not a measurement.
{"formula": "Ti5Fe4In", "space_group": "P4/mmm", "property": "magnetic moments under pressure", "method": {"name": "r²SCAN, from cells of slightly less and more volume with the shape and atoms relaxed, at 0 K", "program": "dft", "known_error": "In our tests of r²SCAN on three strongly magnetic metals, the net moment's fall with pressure was within 12% of the measured one in two of them, but three times too small in YFe₂, and in 29 crystals whose d ln m/d ln V was 1 or more, another meta-GGA found no magnetic order in half, and typically differed by a factor of two in the rest."}, "notes": ["The remaining notes are on the crystal's structure and ground state.", "r²SCAN puts the magnetic metals Cr, Fe and Co too low in energy beside many of their compounds, so one that has been made can seem unstable, most of all where that element is among its competing phases.", "r²SCAN can give a metal moments that are too large, or that the real one lacks, and can choose the wrong order."], "caution": "The crystal's structure or ground state is in some doubt; see the notes after the results.", "structure": {"cell": {"a": 3.024, "c": 16.097}, "sites": [["Ti", "1a", 0, 0, 0], ["Ti", "2g", 0, 0, 0.1852], ["Ti", "2g", 0, 0, 0.3673], ["Fe", "2h", 0.5, 0.5, 0.0929], ["Fe", "2h", 0.5, 0.5, 0.281], ["In", "1d", 0.5, 0.5, 0.5]], "relaxed_in": "r²SCAN", "starting_structure": "a calculated one from the Alexandria database"}, "values": {"log_moment_slope_with_log_volume": 3.16, "hydrostatic_bulk_modulus_GPa": 103}, "ground_state": {"method": "r²SCAN", "program": "dft", "energy_above_hull_meV_per_atom": 29, "magnetic_order": "ferrimagnetic", "kind_of_order_is_decided_in_this_method": false}, "notes_on_the_results": {"notes": ["With 2% less and more volume (steps of 0.02 in ln V), and the shape and atoms relaxed, in the same magnetic order, the pressure changes by +2.02 and −2.11 GPa, which is a bulk modulus of 103 GPa. Each 1% of volume changes a by 0.39% and c by 0.21%.", "The integral of the spin density's size, which is 1.38 μB per atom, changes by −7.13% when squeezed and by +5.50% when stretched, so d ln m/d ln V is 3.16. The net moment changes by −0.271 and +0.164 μB per formula unit.", "The remaining notes are on the crystal's structure and ground state.", "The magnetic order is undecided, since the lowest states are too close to rank with confidence."]}, "run_times": {"this_property": ["r²SCAN relaxation in a fixed cell, 7 runs (10 atoms, 576 k-points, spin-polarised): from 22 s (1 step) to 43 s (4 steps) on 16 vCPUs (Intel Xeon), summing to 3.7 min."]}}